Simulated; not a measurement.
{"formula": "YFeCuSi2", "space_group": "I-4m2", "property": "a calculation that gave no result", "of": {"calculation": "a search for hops in a learned potential", "settings": {"ion": "Si", "by": "interstitial"}}, "method": {"name": "a search for hops in a learned potential, for the crystal as relaxed in r²SCAN", "program": "UPET 0.3.1, and the DFT code"}, "notes": ["The remaining notes are on the crystal's structure and ground state.", "r²SCAN puts the magnetic metals Cr, Fe and Co too low in energy beside many of their compounds, so one that has been made can seem unstable, most of all where that element is among its competing phases.", "r²SCAN can give a metal moments that are too large, or that the real one lacks, and can choose the wrong order."], "structure": {"cell": {"a": 3.986, "c": 9.792}, "sites": [["Y", "2a", 0, 0, 0], ["Fe", "2c", 0, 0.5, 0.25], ["Cu", "2d", 0, 0.5, 0.75], ["Si", "4e", 0, 0, 0.3764]], "relaxed_in": "r²SCAN", "starting_structure": "a calculated one from the Open Quantum Materials Database"}, "ground_state": {"method": "r²SCAN", "program": "dft", "energy_above_hull_meV_per_atom": 22, "magnetic_order": "antiferromagnetic"}, "notes_on_the_results": {"notes": ["No barrier is given for interstitial Si in all three directions, since parts of the hops' paths, joined where the Si rests on the way, seem to cross the crystal in all three directions at about 0.82 eV in the learned potential's smaller cell, against 0.94 by whole hops, and the search didn't follow that up. So DFT had no sound path to calculate. The search ran in the learned potential PET-OMat, in a supercell of 80 atoms that repeats every 11.3 Å, with the crystal's lattice held. The interstitial and its saddles were then relaxed again in a cell of 320 atoms (15.9 Å), whose energies are given. The interstitial can rest in several forms. Form A is at (0.00, 0.28, 0.26), with 1 Fe at 2.05 Å, 3 Si at 2.19 to 2.54 Å and 2 Cu at 2.35 Å (1 atom of Fe has moved 1.2 Å). Form B, which is 0.07 eV higher, is at (0.23, 0.00, 0.23), with 1 Cu at 2.13 Å, 3 Si at 2.19 to 2.46 Å and 2 Fe at 2.22 Å (1 atom of Cu has moved 1.1 Å). Form C, which is 0.53 eV higher, is at (0.00, 0.50, 0.49), with 1 Fe at 2.25 Å, 4 Si at 2.43 Å, 1 Cu at 2.50 Å and 2 Y at 2.52 Å. Energies are counted from the interstitial's lowest form. The interstitial's lowest hops are one from form B to form B, of 1.82 Å along a, with its saddle at 0.55 eV; one from form A to form A, in which 2 atoms move together, by 1.63 and 1.63 Å, at 0.66 eV; one from form B to form B, of 1.60 Å, at 0.74 eV; one from form A to form B, of 2.00 Å, at 0.75 eV; one from form A to form B, of 1.47 Å, at 0.81 eV. Of 33 candidate hops, 31 were followed to a saddle. The search dropped 2 of the 33 beforehand, for lying over about 5 eV halfway or for sliding to another resting place. As the potential relaxes them, without DFT, the hops that it followed to a saddle cross the crystal in all three directions at 0.98 eV, which is at best an upper limit. That figure doesn't count as a value. Every barrier, place, length and energy here, but the perfect crystal's, comes from structures that the learned potential relaxed and DFT didn't. Fixed settings of the search for hops, unless a run says otherwise: BFGS relaxes the defect's forms to 0.015 eV/Å or for 150 steps, whichever comes first. Each hop is first relaxed halfway along, in up to 5 of the roomiest ways past the atoms in between. Only hops that may bear on a barrier, and a few more, get a band, by one of those ways. Another way gets one only if its middle lies below that band's top, so a lower way can be missed. A band starts with 5 to 9 images between its ends, and has springs of 1 eV/Å² and the improved tangent. FIRE moves it to 0.3 eV/Å or for 25 steps, and then, with its top image climbing and looser limits for the others, to 0.04 eV/Å or for 80 steps. A band that passes a resting place is split there. A top image that hasn't settled is then moved on its own, by BFGS. A hop is given up if its ends relax to other places, if over 0.12 eV/Å is left on its top image, or if an atom jumps over 2.2 Å between images. In a larger cell BFGS relaxes each form and saddle to 0.01 eV/Å or for 110 steps, with a saddle kept from moving along its unstable mode, or along its band if none is found. It counts as lost there if its fastest atom's distance to one of its 4 nearest neighbours changes by over 0.3 Å. Any band still running 120 minutes into the search is stopped, and so is any relaxation at 180 minutes. Fixed settings of the denser bands in PET-OMat: up to 12 hops that still have no saddle, and may decide the easiest path or the barrier that was asked for, get such bands from two starts, and keep the lower. Those have 7 to 35 images between their ends, whatever number the run has set, and springs of 5 eV/Å². FIRE moves them whole for up to 250 steps, and only then do their top images climb, by BFGS. They are given up 220 minutes into the search, and in this potential the search's other two limits on time are 180 minutes longer than usual. In the supercell the potential has 0.82 eV for the saddle that limits its own easiest path, and on the same structures, with no atom moved, a second potential, MACE-MPA-0, has 0.78 eV."]}, "run_times": {"this_calculation": ["The learned potential PET-OMat, relaxations and nudged elastic bands for an interstitial's hops, then single points of the smaller cell in MACE-MPA-0 (81 atoms, at least 31 paths, minima and saddles relaxed again with 321 atoms): 2.5 h on 16 vCPUs (AMD EPYC)."]}}